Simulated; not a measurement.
{"formula": "SrTi3(BO3)4", "space_group": "C2", "property": "magnetic ground state among collinear orders", "method": {"name": "r²SCAN+U (U = 1.4 eV on Ti)", "program": "dft", "known_error": "On oxides and halides with a U in our tests, it told rightly whether a magnet has a net moment or is an antiferromagnet in 158 of 184, missed measured ordered moments by 0.3 μB on average, and gave an order to 10 of 11 that really have none. Its competing phases and elements may have used one too. Put on one zero, their energies agreed within 0.13 meV per atom in nine of ten, but about one magnetic run in fifty ended in another state."}, "notes": ["The moments are spins alone, and a site's is that within a sphere whose radius is about 0.4 of its atom's shortest bond.", "A label such as Ti2 counts that element's sites, in the structure's order.", "A U can give moments to a compound with one d electron that really has none, as it does the metal SrVO₃, and VO₂, whose ions really pair.", "With a U, an order of the d orbitals can distort a crystal far more than it really does."], "caution": "Some of these results are doubtful; see the notes after them.", "structure": {"cell": {"a": 7.695, "b": 9.563, "c": 6.2, "beta": 112.9}, "sites": [["Sr", "2a", 0, 0, 0], ["Ti", "2a", 0, 0.438, 0], ["Ti", "4c", 0.226, 0.7671, 0.5553], ["B", "2b", 0, 0.0463, 0.5], ["B", "2b", 0, 0.4902, 0.5], ["B", "4c", 0.2194, 0.7152, 0.0607], ["O", "2b", 0, 0.6319, 0.5], ["O", "2b", 0, 0.9011, 0.5], ["O", "4c", 0.0602, 0.4176, 0.3464], ["O", "4c", 0.096, 0.1143, 0.3881], ["O", "4c", 0.1761, 0.7917, 0.2141], ["O", "4c", 0.1886, 0.5717, 0.0341], ["O", "4c", 0.1962, 0.2786, 0.0763]], "relaxed_in": "r²SCAN+U (U = 1.4 eV on Ti)", "starting_structure": "a calculated one from the Alexandria database"}, "values": {"magnetic_order": "antiferromagnetic", "kind_of_order_is_decided_in_this_method": false, "net_moment_μB_per_formula_unit": 0.0, "site_moments_μB": {"Ti2": [0.67, -0.67]}, "list_of_orders": [{"order": "parallel spins", "energy_meV_per_magnetic_atom": 0}, {"order": "spins opposed in none of the Ti–Ti pairs at 3.19 Å and 2/3 at 4.50 Å", "energy_meV_per_magnetic_atom": 4.5}, {"order": "spins opposed in 1/3 of the Ti–Ti pairs at 3.19 Å and 1/3 at 4.50 Å", "energy_meV_per_magnetic_atom": 18.1}, {"order": "spins opposed in 1/3 of the Ti–Ti pairs at 3.19 Å and all at 4.50 Å", "energy_meV_per_magnetic_atom": 19.5}, {"order": "spins opposed in all of the Ti–Ti pairs at 3.19 Å and 1/3 at 4.50 Å", "energy_meV_per_magnetic_atom": 74}]}, "ground_state": {"method": "r²SCAN+U", "program": "dft", "energy_above_hull_meV_per_atom": 14}, "notes_on_the_results": {"notes": ["As its structure relaxed, its spins took another pattern, or gathered on other atoms, than in any order that was first compared. In most such crystals with a gap, another of our runs found a state with parallel spins that lay nearly as low, or lower. So its lead over parallel spins may not measure their coupling, and the kind of order isn't decided.", "By their coarse meshes of k-points, the list's energies can be several meV off.", "The crystal's relaxation began in space group R32 with 20 atoms in the primitive cell, and didn't keep that symmetry.", "Spins are opposed in all of the Ti2–Ti2 pairs at 3.27 Å and in all at 4.53 Å.", "This is the lowest state found from ten collinear starts. The list's distances and energies, per magnetic atom, are from rougher runs with fewer k-points, on the structure relaxed from parallel spins. The order that ends lowest has all at 3.19 Å and all at 4.50 Å opposed. With the two compared states relaxed and with the full k-points, this state lies 52 meV per magnetic atom below parallel spins. The list leaves out further states, from +23 up. The atoms that count as magnetic here are 2/3 of the Ti.", "This order ends lower than any in the list, after a relaxation that strains the crystal by up to 1.5% and shifts atoms by up to 0.10 Å.", "The electrons with a U may settle in several states, and this is the lowest that a search found in this cell. The orbitals with a U have less symmetry than the starting structure, and the atoms were free to follow."]}}